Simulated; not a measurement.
{"material": "amorphous Lu₂Zr₂O₇ on SiGe", "family": "amorphous insulators on silicon, germanium and other cubic channels", "design": {"channel": "SiGe", "host": "Lu", "guest": "Zr", "share": 0.5, "nitrogen": 0}, "what": "one cell of amorphous Lu₂Zr₂O₇", "formula": "Lu18Zr18O63", "method": "Quenched from the melt with the learned potential PET-MAD, which also gave the vibrations, and relaxed with its cell in r²SCAN (our DFT code). The gap with vibrations is from one snapshot, so its difference from the gap at rest is noisy. A gap is at Γ. It passes over one filled level for every 20 anions, and up to as many empty ones that are spread over fewer than ten atoms. The optical permittivity is from r²SCAN in VASP.", "check_against_measurements": {"summary": "This method failed its check, against internal photoemission from one group on 12 channels and photoemission from seven groups on silicon. Between channels, a change in the insulator's conduction edge over the channel's valence edge was 0.68 eV off (root mean square), where 0.5 was allowed and predicting no change gives 0.70. A change of insulator was 0.69 eV off for electrons, against 0.64, and 0.87 for holes, against 0.92. Without silica, both were about twice as far off as predicting no change. Against internal photoemission, the conduction edges of insulators other than silica lay 0.5 eV too low on silicon, on average, and 0.5 eV too high on germanium. Barriers for holes were 0.7 eV too high on average, and Al₂O₃'s and HfO₂'s on silicon 0.9 to 2.3 eV too high. Nine of the alloy channels weren't compared, SiGe among them. The channel's gap, which the barrier for electrons subtracts, is unchecked, as are the density, the permittivity and the bonds.", "properties": {}}, "caveats": ["By our own rule, a cell is partly crystallised if its cations' strongest Bragg peak is over half a perfect crystal's. Glassy ones have 0.15 to 0.4 of it, and some lie between.", "The hybrid's gaps of these glasses can miss those of real films by about 2 eV either way. Silica's is 9.9 eV against a measured 8.9 (Afanas'ev and Stesmans, 2000)."], "quench_ps": 14.4, "partly_crystallised": false, "density_g_cm3": 7.298, "optical_permittivity_zz": 4.142, "gap_ev": {"r2scan": 4.115, "hse06": 5.315, "dielectric_dependent_pbe0": 5.999, "dielectric_dependent_pbe0_with_vibrations": 5.566}, "cations": {"Lu": {"anions_around": 6.556, "median_bond_angstrom": 2.239}, "Zr": {"anions_around": 6.389, "median_bond_angstrom": 2.131}}, "largest_force_left_ev_angstrom": 0.033, "structure_from_learned_potential": {"lattice_angstrom": [[10.949, 0.0, 0.0], [0.0, 10.949, 0.0], [0.0, 0.0, 10.949]], "sites_fractional": [["O", 0.8329, 0.8666, 0.2251], ["Lu", 0.9588, 0.7356, 0.1115], ["Lu", 0.6327, 0.6288, 0.5935], ["O", 0.3755, 0.3875, 0.7685], ["O", 0.5797, 0.0262, 0.4126], ["O", 0.801, 0.58, 0.515], ["O", 0.6891, 0.2476, 0.1049], ["Lu", 0.6549, 0.16, 0.2808], ["O", 0.1151, 0.1614, 0.6869], ["O", 0.6171, 0.1509, 0.6289], ["Zr", 0.2585, 0.9133, 0.2531], ["O", 0.2254, 0.6661, 0.9018], ["O", 0.1079, 0.6053, 0.1516], ["O", 0.4164, 0.4694, 0.9846], ["O", 0.4692, 0.2847, 0.2708], ["Lu", 0.1174, 0.7876, 0.5423], ["O", 0.6646, 0.7779, 0.46], ["O", 0.3402, 0.1192, 0.606], ["Zr", 0.0372, 0.3085, 0.7884], ["O", 0.8322, 0.6256, 0.2278], ["O", 0.1379, 0.4402, 0.8967], ["Lu", 0.7538, 0.293, 0.5862], ["O", 0.9393, 0.5563, 0.9953], ["O", 0.4042, 0.2272, 0.0528], ["Zr", 0.7013, 0.9623, 0.5416], ["O", 0.8804, 0.2092, 0.7407], ["O", 0.8142, 0.1136, 0.5067], ["O", 0.6065, 0.4205, 0.646], ["Zr", 0.4414, 0.0474, 0.9913], ["Zr", 0.6985, 0.6177, 0.1081], ["Lu", 0.7608, 0.2061, 0.9333], ["Zr", 0.4812, 0.2371, 0.6987], ["O", 0.4819, 0.5772, 0.4726], ["O", 0.1255, 0.8767, 0.3686], ["O", 0.5891, 0.2783, 0.8555], ["O", 0.6871, 0.7235, 0.755], ["O", 0.8527, 0.1418, 0.2729], ["Lu", 0.5484, 0.4814, 0.8312], ["O", 0.8125, 0.9619, 0.7], ["O", 0.2914, 0.8822, 0.6154], ["O", 0.3105, 0.0717, 0.3551], ["Zr", 0.0314, 0.0892, 0.0255], ["Lu", 0.8521, 0.8085, 0.8066], ["O", 0.6713, 0.3172, 0.4082], ["Zr", 0.6999, 0.9122, 0.0849], ["Zr", 0.2992, 0.3204, 0.9288], ["Lu", 0.9674, 0.9812, 0.3119], ["O", 0.3156, 0.7742, 0.1381], ["Zr", 0.5174, 0.4069, 0.3965], ["Zr", 0.2091, 0.2423, 0.5319], ["O", 0.9873, 0.4135, 0.2492], ["Lu", 0.3403, 0.5174, 0.6171], ["O", 0.5931, 0.7612, 0.1556], ["O", 0.3726, 0.1484, 0.8356], ["Zr", 0.9723, 0.2591, 0.347], ["Zr", 0.9532, 0.068, 0.6229], ["O", 0.4628, 0.6311, 0.7267], ["O", 0.2168, 0.3817, 0.1084], ["O", 0.9937, 0.6927, 0.6935], ["O", 0.929, 0.3472, 0.502], ["Zr", 0.4147, 0.9778, 0.4924], ["Lu", 0.5071, 0.8167, 0.7854], ["O", 0.3891, 0.3387, 0.526], ["Zr", 0.031, 0.4174, 0.0735], ["O", 0.9457, 0.4629, 0.7535], ["Lu", 0.1998, 0.8433, 0.9809], ["O", 0.5887, 0.9377, 0.9261], ["Zr", 0.2326, 0.0101, 0.7396], ["Lu", 0.9832, 0.5255, 0.5713], ["O", 0.3487, 0.9145, 0.8697], ["Lu", 0.2801, 0.2171, 0.2174], ["Lu", 0.1494, 0.5314, 0.3319], ["Lu", 0.4721, 0.6875, 0.3015], ["O", 0.3337, 0.5542, 0.2723], ["O", 0.193, 0.6008, 0.5278], ["O", 0.9374, 0.2781, 0.9792], ["O", 0.0065, 0.6577, 0.4136], ["Lu", 0.5435, 0.3667, 0.0997], ["O", 0.0704, 0.9333, 0.6655], ["O", 0.8451, 0.0333, 0.002], ["Zr", 0.8314, 0.7192, 0.3912], ["O", 0.5818, 0.5176, 0.2345], ["O", 0.0722, 0.9139, 0.133], ["O", 0.0123, 0.774, 0.9271], ["O", 0.1538, 0.383, 0.6376], ["Lu", 0.2885, 0.5835, 0.0796], ["O", 0.2936, 0.0219, 0.0992], ["O", 0.1765, 0.3254, 0.37], ["O", 0.3802, 0.8394, 0.3758], ["O", 0.5374, 0.9154, 0.6268], ["O", 0.0581, 0.1251, 0.4585], ["O", 0.0824, 0.1579, 0.193], ["O", 0.1466, 0.2141, 0.9284], ["Zr", 0.0539, 0.607, 0.8513], ["O", 0.663, 0.4911, 0.9867], ["O", 0.1143, 0.9936, 0.8917], ["O", 0.8878, 0.886, 0.4714], ["O", 0.569, 0.0316, 0.1403], ["O", 0.7799, 0.7593, 0.001]]}, "structure_after_r2scan": {"lattice_angstrom": [[10.828, 0.042, 0.107], [0.042, 11.069, -0.022], [0.107, -0.022, 11.011]], "sites_fractional": [["O", 0.8282, 0.8642, 0.2181], ["Lu", 0.9598, 0.7358, 0.1119], ["Lu", 0.6283, 0.6242, 0.5911], ["O", 0.3764, 0.3843, 0.7709], ["O", 0.5859, 0.0247, 0.4111], ["O", 0.8049, 0.5821, 0.5217], ["O", 0.6876, 0.2483, 0.1043], ["Lu", 0.6522, 0.1593, 0.2761], ["O", 0.121, 0.1652, 0.6951], ["O", 0.623, 0.1513, 0.6291], ["Zr", 0.2517, 0.9145, 0.2506], ["O", 0.2249, 0.6656, 0.9039], ["O", 0.1042, 0.5999, 0.1529], ["O", 0.4159, 0.4688, 0.986], ["O", 0.4688, 0.2835, 0.2718], ["Lu", 0.1241, 0.7871, 0.5411], ["O", 0.6403, 0.7382, 0.4301], ["O", 0.3431, 0.1147, 0.6029], ["Zr", 0.0393, 0.3127, 0.7945], ["O", 0.8322, 0.625, 0.2251], ["O", 0.139, 0.4417, 0.9006], ["Lu", 0.7578, 0.2989, 0.587], ["O", 0.9369, 0.5572, 0.9979], ["O", 0.4069, 0.2267, 0.0525], ["Zr", 0.7034, 0.9825, 0.5511], ["O", 0.8811, 0.219, 0.7441], ["O", 0.8267, 0.1211, 0.5115], ["O", 0.61, 0.4228, 0.6456], ["Zr", 0.4415, 0.0483, 0.9893], ["Zr", 0.7021, 0.6155, 0.1025], ["Lu", 0.7615, 0.2051, 0.9333], ["Zr", 0.479, 0.2347, 0.6987], ["O", 0.4723, 0.5655, 0.4778], ["O", 0.1176, 0.8855, 0.3732], ["O", 0.5902, 0.2764, 0.8515], ["O", 0.691, 0.7332, 0.7414], ["O", 0.8517, 0.1418, 0.2769], ["Lu", 0.5488, 0.4775, 0.8318], ["O", 0.817, 0.9724, 0.7046], ["O", 0.2951, 0.8804, 0.6128], ["O", 0.3139, 0.0686, 0.3513], ["Zr", 0.0312, 0.0907, 0.0291], ["Lu", 0.8556, 0.8128, 0.8012], ["O", 0.6721, 0.311, 0.4101], ["Zr", 0.6966, 0.9067, 0.0819], ["Zr", 0.2996, 0.3211, 0.9335], ["Lu", 0.9526, 0.9771, 0.3135], ["O", 0.3027, 0.7788, 0.1321], ["Zr", 0.5187, 0.4032, 0.3965], ["Zr", 0.2119, 0.2429, 0.5333], ["O", 0.9864, 0.4076, 0.2515], ["Lu", 0.3379, 0.5127, 0.6208], ["O", 0.5894, 0.7555, 0.1488], ["O", 0.3732, 0.1465, 0.8335], ["Zr", 0.9748, 0.2567, 0.3511], ["Zr", 0.9601, 0.0778, 0.6314], ["O", 0.464, 0.6292, 0.7299], ["O", 0.2179, 0.3821, 0.1122], ["O", 0.9984, 0.6967, 0.695], ["O", 0.9325, 0.354, 0.502], ["Zr", 0.4151, 0.9735, 0.4845], ["Lu", 0.509, 0.817, 0.7801], ["O", 0.3932, 0.333, 0.5306], ["Zr", 0.0306, 0.4191, 0.0771], ["O", 0.9511, 0.4682, 0.7568], ["Lu", 0.1985, 0.8448, 0.9766], ["O", 0.588, 0.9345, 0.9236], ["Zr", 0.2355, 0.0101, 0.738], ["Lu", 0.9882, 0.5294, 0.5749], ["O", 0.3491, 0.9164, 0.8659], ["Lu", 0.2798, 0.2149, 0.2177], ["Lu", 0.1503, 0.5283, 0.3318], ["Lu", 0.4838, 0.6858, 0.3115], ["O", 0.3329, 0.5615, 0.2717], ["O", 0.1911, 0.5971, 0.5299], ["O", 0.9362, 0.2819, 0.9803], ["O", 0.0072, 0.6614, 0.4118], ["Lu", 0.5428, 0.3694, 0.1021], ["O", 0.0715, 0.9366, 0.6613], ["O", 0.8449, 0.0352, 0.003], ["Zr", 0.8235, 0.7115, 0.3898], ["O", 0.5864, 0.5131, 0.2366], ["O", 0.0693, 0.9164, 0.1342], ["O", 0.0117, 0.7753, 0.9274], ["O", 0.1568, 0.3828, 0.6394], ["Lu", 0.2891, 0.5877, 0.0821], ["O", 0.2925, 0.0237, 0.0976], ["O", 0.1809, 0.3249, 0.3715], ["O", 0.3746, 0.8373, 0.3702], ["O", 0.5405, 0.9144, 0.6207], ["O", 0.0646, 0.1312, 0.4667], ["O", 0.0831, 0.1577, 0.1963], ["O", 0.1478, 0.2169, 0.9347], ["Zr", 0.0536, 0.6081, 0.8543], ["O", 0.6634, 0.4888, 0.9851], ["O", 0.1127, 0.9979, 0.8905], ["O", 0.8556, 0.8833, 0.465], ["O", 0.5682, 0.0308, 0.1373], ["O", 0.7793, 0.757, 0.9952]]}, "run_times": ["r²SCAN and HSE06 on the channel's crystal in our DFT code (8 atoms): 40 s on 16 vCPUs (AMD EPYC).", "melt, quench and vibrations of the glass with PET-MAD, 6 runs (99 atoms): 1,345 to 3,132 s each on 4 vCPUs (AMD EPYC, Intel Xeon).", "r²SCAN relaxation of the glass in our DFT code, 6 runs (99 atoms): 239 to 642 s each on 16 vCPUs (AMD EPYC, Intel Xeon).", "levels of the glass in our DFT code, once with HSE06 and twice with dielectric-dependent PBE0, 6 runs (99 atoms): 578 to 1,385 s each on 16 vCPUs (AMD EPYC, Intel Xeon).", "melt and quench of the insulator on the channel with PET-MAD, 10 runs (214 atoms): 534 to 3,500 s each on 16 vCPUs (AMD EPYC, Intel Xeon).", "r²SCAN relaxation of the stack in our DFT code, 10 runs (214 atoms): 183 to 597 s each on 16 vCPUs (AMD EPYC, Intel Xeon)."]}